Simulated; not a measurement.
{"material": "amorphous Ta₅₈Pb₃₆Nb₆ oxide", "family": "optical oxide films and glasses", "design": {"base": "Ta", "second": "Nb", "second_percent": 6, "third": "Pb", "third_percent": 36, "fourth": null, "fourth_percent": 0}, "nominal_atomic_percent": {"Nb": 2.03, "O": 66.22, "Pb": 12.16, "Ta": 19.59}, "method": "One cell of this glass, which learned potentials quenched from the melt and DFT then relaxed. One cell's values scatter about the glass's. Springs kept the hot anions from pairing. So fast a quench leaves more disorder than a real glass has, and the composition may really crystallise or unmix. VASP then calculated the cells in r²SCAN+rVV10 at one k-point, without spin. A cell counts as relaxed if no force is over 0.15 eV/Å. A learned potential proposes how the ions follow a strain or a field, and directions in which it slides are pinned. That can leave one cell's modulus a fifth too high. The moduli are Voigt's averages, an upper bound. Neighbours are counted within 1.32 times the cation's usual distance to its three nearest anions, and their means are over the cations. The mean bond length averages each kind of bond's median. The formation energy is from the elements' crystals and molecules, whose runs had their own cutoff and k-meshes, with no correction. The electrons' responses are plain r²SCAN's. The spectrum is of independent electrons on a finer mesh, with the empty bands raised by HSE06's shift. Tauc's line is fitted where α is 30,000 to 200,000 per cm, and no gap is given where it ends well below the cells' lowest transitions. The index is at 633 nm, from ε∞ in a finite field, with that spectrum's dispersion.", "check_against_measurements": {"summary": "Against measurements on dense films and bulk glasses of oxides and oxynitrides, this method's mean error, and its root-mean-square error in a change, were: density 1% low and 5% (45 cases); Young's modulus 18% low and 21% (29 cases); index 1% high and 3% (34 cases); dielectric constant κ 3% low and 37% (76 cases); Tauc gap 13% low and 23% (31 cases, and 1 with no value). Over amorphous materials of all sorts, they were 1% high and 2% for 50 bond lengths, and 1% high and 13% for 53 coordination numbers. No formation energy or thermal conductivity was compared.", "properties": {"density": {"bar": "met", "least_change_taken_as_resolved": "12%"}, "Young's modulus": {"bar": "missed, with an error in a change of 21% (23% among films), against a bar of 11% and 64% for predicting no change", "least_change_taken_as_resolved": "26%"}, "refractive index": {"bar": "missed, with an error in a change of 4.1% among films, against a bar of 3.5% and 19% for predicting no change", "least_change_taken_as_resolved": "7%"}, "dielectric constant κ": {"bar": "missed, with an error in a change of 37% (45% among films), against a bar of 15% and 90% for predicting no change", "least_change_taken_as_resolved": "57%"}, "Tauc gap": {"bar": "missed, with an error in a change of 23%, against a bar of 9% and 39% for predicting no change", "least_change_taken_as_resolved": "26%"}, "mean bond length": {"bar": "missed, with an error in a change of 2.7% among films, against a bar of 2% and 22% for predicting no change", "least_change_taken_as_resolved": "4%"}, "mean coordination number": {"bar": "missed, with an error in a change of 13% (15% among films), against a bar of 10% and 69% for predicting no change", "least_change_taken_as_resolved": "17%"}}}, "atoms_in_the_cell": {"Nb": 2, "O": 68, "Pb": 13, "Ta": 20}, "density_g_per_cm3": 7.936, "youngs_modulus_gpa": 63.086, "mean_coordination": 5.686, "mean_bond_length_angstrom": 2.181, "formation_energy_ev_per_atom": -2.605, "bulk_modulus_gpa": 47.45, "shear_modulus_gpa": 24.674, "failures": [], "structure_from_the_learned_potential": {"cubic_cell_side_angstrom": 11.856, "positions_angstrom": {"Nb": [[2.139, 0.639, 1.986], [10.715, 4.476, 11.434]], "O": [[6.379, 9.48, 11.148], [0.457, 3.91, 0.805], [5.956, 3.309, 6.258], [9.322, 6.157, 6.765], [7.642, 2.181, 2.535], [2.344, 3.053, 7.845], [3.273, 9.655, 5.041], [11.537, 5.906, 2.546], [11.434, 7.16, 4.904], [1.633, 4.763, 3.724], [3.795, 1.077, 1.251], [11.538, 3.681, 9.985], [9.015, 4.813, 10.552], [7.071, 5.688, 8.633], [0.903, 10.159, 9.048], [4.044, 8.787, 0.291], [11.306, 11.388, 7.146], [1.799, 6.699, 0.857], [7.096, 11.641, 9.491], [6.996, 8.255, 8.077], [4.575, 1.886, 8.156], [2.02, 2.094, 3.182], [5.242, 10.418, 8.044], [0.758, 6.221, 7.866], [2.898, 11.785, 10.247], [8.988, 4.241, 3.984], [8.848, 10.03, 5.653], [1.048, 0.659, 0.45], [1.924, 8.843, 7.289], [5.219, 5.849, 10.445], [10.232, 0.58, 4.694], [8.435, 11.687, 0.11], [7.063, 4.403, 0.63], [4.964, 3.213, 3.239], [7.348, 6.99, 11.22], [3.089, 2.706, 10.451], [1.319, 9.761, 11.667], [7.989, 10.519, 2.857], [1.861, 7.423, 10.059], [4.371, 7.105, 3.797], [6.409, 8.376, 1.557], [2.535, 0.137, 7.383], [9.321, 1.298, 9.318], [3.613, 2.219, 5.331], [5.027, 6.315, 1.158], [11.406, 4.466, 6.016], [11.322, 8.342, 1.207], [0.897, 11.453, 3.101], [9.273, 7.678, 2.908], [7.002, 8.026, 4.21], [10.545, 9.596, 3.846], [0.732, 10.344, 5.355], [11.006, 8.117, 7.499], [10.909, 11.321, 10.679], [5.017, 8.143, 9.618], [4.806, 7.34, 6.798], [6.912, 5.408, 3.085], [3.576, 4.665, 5.425], [3.16, 10.787, 2.474], [4.329, 5.032, 8.021], [0.885, 1.072, 9.333], [11.361, 6.145, 11.454], [3.08, 4.188, 1.822], [6.574, 3.278, 10.021], [9.645, 3.85, 1.221], [8.642, 9.73, 9.61], [1.252, 8.364, 3.24], [11.354, 8.289, 10.154]], "Pb": [[2.062, 4.722, 9.514], [5.831, 1.712, 4.591], [11.122, 2.182, 8.228], [6.976, 1.813, 8.386], [8.455, 8.722, 0.342], [9.044, 7.4, 8.889], [9.289, 0.494, 2.11], [7.536, 5.276, 5.522], [11.175, 3.5, 4.077], [2.872, 6.925, 5.494], [4.581, 3.059, 0.439], [5.099, 10.628, 1.013], [5.393, 9.431, 6.008]], "Ta": [[5.462, 6.646, 8.473], [2.892, 1.455, 9.087], [1.306, 10.69, 7.24], [1.411, 5.125, 1.802], [1.966, 9.982, 3.773], [11.205, 7.694, 2.989], [0.976, 11.417, 10.704], [6.489, 9.751, 9.215], [11.152, 6.259, 6.483], [8.496, 9.155, 3.947], [8.078, 3.954, 2.255], [9.025, 11.532, 10.234], [3.209, 3.51, 3.858], [0.724, 8.067, 8.624], [0.726, 7.961, 11.607], [7.085, 4.939, 10.645], [5.845, 6.942, 2.744], [5.37, 7.636, 11.594], [10.603, 10.858, 5.408], [4.114, 3.436, 6.91]]}}, "structure_relaxed_by_dft": {"cubic_cell_side_angstrom": 11.665, "positions_angstrom": {"Nb": [[2.095, 0.506, 1.78], [10.531, 4.397, 11.24]], "O": [[6.339, 9.443, 11.037], [0.425, 3.759, 0.756], [6.017, 3.258, 6.049], [9.328, 5.333, 7.149], [7.539, 2.07, 2.526], [2.392, 3.068, 7.635], [2.845, 9.958, 5.329], [11.386, 5.733, 2.525], [10.726, 6.776, 4.896], [1.703, 4.594, 3.597], [3.715, 0.766, 0.918], [11.347, 3.705, 9.744], [8.8, 4.727, 10.403], [6.867, 5.558, 8.512], [1.151, 9.939, 8.751], [4.024, 8.862, 0.439], [11.159, 11.029, 7.121], [1.827, 6.605, 0.841], [6.957, 11.594, 9.444], [6.828, 8.068, 7.967], [4.622, 1.88, 7.904], [2.001, 1.89, 3.03], [5.292, 10.381, 7.78], [0.802, 6.03, 7.797], [2.966, 11.566, 9.981], [8.784, 4.147, 4.013], [8.511, 9.922, 5.655], [0.998, 0.708, 0.271], [1.649, 8.503, 6.901], [5.0, 5.88, 10.263], [9.837, 0.722, 4.806], [8.451, 11.494, 0.165], [6.862, 4.412, 0.687], [4.983, 2.908, 3.031], [7.174, 6.926, 11.051], [3.197, 2.684, 10.246], [1.373, 9.656, 11.506], [7.873, 10.403, 2.823], [1.814, 7.316, 9.889], [4.166, 7.376, 3.78], [6.385, 8.217, 1.603], [2.53, 0.201, 7.244], [9.25, 1.4, 9.233], [3.584, 2.126, 5.2], [4.82, 6.313, 1.2], [11.536, 4.205, 5.841], [11.191, 8.237, 1.308], [0.719, 10.968, 2.56], [9.042, 7.597, 2.78], [6.826, 7.884, 4.268], [10.323, 9.376, 4.01], [0.591, 10.726, 5.032], [10.689, 7.764, 7.422], [10.786, 11.047, 10.284], [4.881, 8.211, 9.495], [4.56, 7.394, 6.71], [6.612, 5.285, 3.179], [3.799, 4.583, 5.091], [3.201, 10.658, 2.693], [4.26, 5.028, 7.767], [0.949, 1.163, 9.164], [11.145, 6.077, 11.298], [3.097, 3.999, 1.662], [6.356, 3.21, 9.943], [9.423, 3.832, 1.26], [8.463, 9.656, 9.257], [1.165, 8.123, 3.5], [11.135, 8.263, 10.033]], "Pb": [[2.219, 4.726, 9.413], [5.948, 1.538, 4.473], [11.015, 2.239, 7.996], [6.978, 1.916, 8.229], [8.425, 8.595, 0.423], [8.905, 7.212, 8.878], [9.293, 0.519, 2.126], [7.4, 5.186, 5.612], [10.975, 3.339, 3.908], [2.717, 6.644, 5.402], [4.7, 2.788, 0.359], [5.251, 10.578, 1.236], [5.132, 9.402, 5.775]], "Ta": [[5.33, 6.687, 8.334], [2.949, 1.435, 8.868], [1.471, 10.461, 6.827], [1.445, 4.979, 1.7], [1.793, 9.883, 3.699], [10.972, 7.473, 3.073], [1.028, 11.219, 10.365], [6.404, 9.68, 9.073], [10.969, 5.855, 6.517], [8.299, 9.021, 3.94], [7.856, 3.892, 2.3], [8.906, 11.412, 10.043], [3.252, 3.321, 3.668], [0.652, 7.944, 8.47], [0.713, 7.889, 11.475], [6.895, 4.912, 10.481], [5.651, 6.89, 2.806], [5.244, 7.639, 11.469], [10.267, 10.775, 5.467], [4.106, 3.392, 6.69]]}}, "run_times": ["melt and quench on the learned potential PET-MAD-S 1.6 (with VASP's single points, to correct its pressure), 6 runs (101 to 103 atoms): 6,853 to 7,705 s each on 4 vCPUs (AMD EPYC).", "r²SCAN+rVV10 relaxation in VASP, 6 runs (101 to 103 atoms): 1,138 to 5,134 s each on 16 vCPUs (AMD EPYC, Intel Xeon).", "r²SCAN response to a field in VASP, 4 runs (101 to 103 atoms): 2,948 to 3,946 s each on 16 vCPUs (AMD EPYC, Intel Xeon).", "r²SCAN response to a field in VASP (again, by damped steps, as the Born charges had missed their sum rule), 3 runs (101 atoms): 3,729 to 4,961 s each on 16 vCPUs (AMD EPYC, Intel Xeon).", "r²SCAN+rVV10 force constants in VASP, 4 runs (101 to 103 atoms): 729 to 1,498 s each on 16 vCPUs (AMD EPYC, Intel Xeon).", "r²SCAN+rVV10 elastic constants in VASP, 6 runs (101 to 103 atoms): 1,105 to 1,823 s each on 16 vCPUs (AMD EPYC, Intel Xeon).", "HSE06 levels in VASP, 4 runs (101 to 103 atoms): 349 to 521 s each on 16 vCPUs (AMD EPYC, Intel Xeon).", "r²SCAN optical spectrum in VASP, 4 runs (101 to 103 atoms): 983 to 1,113 s each on 16 vCPUs (AMD EPYC, Intel Xeon)."]}